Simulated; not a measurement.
{"formula": "AgCuCdSiS4", "space_group": "I-4", "property": "surface energy and band edges", "of": {"face": "(1 1 2)", "terminations": ["S, with 2 S at 0.25 Å beneath it as cut", "S, with AgCuCdSi at 2.14 Å beneath it as cut"]}, "method": {"name": "r²SCAN on a slab, with HSE06 for the band edges that are marked so", "program": "dft", "known_error": "In our tests on ten faces, ionisation energies were on average 0.4 eV off in HSE06 and 0.8 in r²SCAN, and up to 1.1 and 1.7 too low (MgO), and seven faces' affinities 0.3 and 0.4 eV off on average, and up to 0.9 and 1.2; the surface energy is untested."}, "notes": ["The cut parts a slightly buckled plane of atoms, and a face that ends in the whole plane can have very different values.", "The cut breaks 3.8 Ag–S (2.53 Å), 3.8 Cd–S (2.57 Å) and 3.8 Cu–S (2.30 Å) bonds per nm², for the two new faces together.", "The slab's two sides differ, so its energy and stress are their means, and any pair of numbers is in the order of the terminations.", "The slab is bare and stoichiometric. A learned potential (PET-OMat) chose its cut and starting positions, from which r²SCAN relaxed it, with its middle held. A reconstruction may have been missed.", "The remaining notes are on the crystal's structure and ground state.", "r²SCAN puts Cu's and Ag's filled d levels too high, so such a compound's gap is typically 0.6 to 1.1 eV too narrow, and can close."], "caution": "Some of these results are doubtful; see the notes after them.", "structure": {"cell": {"a": 5.555, "c": 10.663}, "sites": [["Ag", "2a", 0, 0, 0], ["Cu", "2b", 0, 0, 0.5], ["Cd", "2c", 0, 0.5, 0.25], ["Si", "2d", 0, 0.5, 0.75], ["S", "8g", 0.1992, 0.2644, 0.6291]], "relaxed_in": "r²SCAN", "starting_structure": "a calculated one from the Open Quantum Materials Database", "slab": {"atoms": 48, "thickness_A": 19.0, "surface_cell": {"a": 6.62, "b": 7.86, "gamma": 90.0}}}, "values": {"mean_surface_energy_J_per_m2": 0.54, "ionisation_energy_eV": [5.86, 6.54], "electron_affinity_eV": [4.59, 5.27], "ionisation_energy_hse06_eV": [6.54, 7.22], "electron_affinity_hse06_eV": [4.42, 5.1], "mean_tensile_surface_stress_averaged_over_directions_N_per_m": 0.2, "outer_atoms_move_out_from_slab_middle_A": [{"S": 0.13}, {"S": 0.04}]}, "ground_state": {"method": "r²SCAN", "program": "dft", "energy_above_hull_meV_per_atom": 11, "magnetic_order": "none"}, "notes_on_the_results": {"notes": ["The surface stress isn't converged with thickness: a thinner slab gives 0.0 N/m."]}, "run_times": {"this_property": ["The learned potential PET-OMat, first guess at the structure, which DFT may not use (8 atoms): 15 s on 4 vCPUs (AMD EPYC).", "The learned potential PET-OMat, screening and relaxations of candidate slabs, 3 runs (at most 128 atoms): from 52 s (1 face) to 4.6 min (14 faces) on 16 vCPUs, summing to 7.3 min.", "r²SCAN single point, 12 runs: from 14 s (32 atoms, 6 k-points, cell with vacuum) to 5.1 min (96 atoms, 30 k-points, cell with vacuum) on 16 vCPUs (AMD EPYC), summing to 11 min.", "r²SCAN single point, 7 runs: from 15 s (8 atoms, 80 k-points) to 34 s (24 atoms, 16 k-points, cell with vacuum) on 4 vCPUs (AMD EPYC), summing to 2.5 min.", "r²SCAN relaxation in a fixed cell, 6 runs (cell with vacuum): from 17 s (24 atoms, 9 k-points, 5 steps) to 64 s (48 atoms, 9 k-points, 8 steps) on 16 vCPUs (AMD EPYC), summing to 3.1 min.", "r²SCAN single point with band energies, 3 runs (cell with vacuum): from 53 s (32 atoms, 16 k-points, bands at 38 k-points) to 64 s (48 atoms, 8 k-points, bands at 22 k-points) on 16 vCPUs (AMD EPYC), summing to 3.0 min.", "r²SCAN single point with band energies, 2 runs (8 atoms, bands at 1 k-point): 7 s (4×4×4 k-mesh) and 8 s (5×5×5 k-mesh) on 4 vCPUs (AMD EPYC).", "HSE06 single point with band energies (8 atoms, 5×5×5 k-mesh, bands at 1 k-point): 17 s on 16 vCPUs (AMD EPYC).", "HSE06 single point, 3 runs (cell with vacuum): from 44 s (32 atoms, 4 k-points) to 89 s (32 atoms, 6 k-points) on 16 vCPUs (AMD EPYC), summing to 3.0 min.", "Together these used 7.6 vCPU-hours.", "These runs were for 4 cuts of its faces together."]}}